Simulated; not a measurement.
{"formula": "BaCaMgSbP", "space_group": "Cmc2_1", "property": "point defect", "of": {"defect": "interstitial H"}, "method": {"name": "r²SCAN+rVV10 supercell at one k-point, searched from several starting structures in PBEsol, corrected for its size, and set against HSE06's band edges", "program": "VASP 6.6.1, with our DFT code for the band edges and the permittivity, and pydefect 0.10.1 for the correction", "known_error": "Hydrogen's levels were 0.07 eV from measured ones on average in eight semiconductors; formation energies were 0.5 eV off for Schottky and Frenkel pairs, nearly all in halides, and a like calculation of neutral oxygen vacancies was 0.8 eV off."}, "notes": ["Charges from +1 to −1 were calculated, in a supercell of 50 atoms whose images lie 11.8 Å apart. There, at one mean-value k-point, away from Γ, VASP relaxed eleven defect structures with PBEsol, and then, with r²SCAN+rVV10, the best at each charge that the defect held. A relaxation stops, often at its first step in the second functional, once it is predicted to gain under 4 meV more in the first or 8 meV in the second, and that gain is counted. One that runs out of steps may have up to 50 meV left. The size correction (after Kumagai and Oba) uses a static permittivity of 13.8 to 16.6 by axis.", "H₂ is taken as no richer than at 1000 K and 1 bar, and all else is at 0 K.", "Only its likeliest places were calculated, so a lower one may have been missed. Only the nearest neighbours are listed, so longer bonds may be left out.", "The remaining notes are on the crystal's structure and ground state.", "Without spin–orbit coupling, a narrow gap in r²SCAN+rVV10 of a compound of Sb, Te, Hg or Tl can be too wide as well as too narrow."], "values": {"host_band_gap_eV": 1.3, "stable_charges": [1, -1], "transition_levels": [{"charges": "+1/-1", "above_valence_band_eV": 0.57, "below_conduction_band_eV": 0.73}], "formation_energy_with_fermi_level_at_valence_band_top_eV": {"+1": 0.45, "-1": 1.6}, "formation_energy_with_fermi_level_in_mid_gap_eV": 0.95, "growth_for_these_energies": {"favours_the_defect": "most", "chemical_potentials_from_elements_at_0_K_eV": {"H": -0.71}, "in_equilibrium_with": ["H₂ gas at 1000 K and 1 bar"]}}, "structure": {"cell": {"a": 4.514, "b": 17.364, "c": 7.668}, "sites": [["Ba", "4a", 0, 0.2166, 0], ["Ca", "4a", 0, 0.0333, 0.3654], ["Mg", "4a", 0, 0.4073, 0.1951], ["Sb", "4a", 0, 0.4344, 0.5741], ["P", "4a", 0, 0.1574, 0.6087]], "relaxed_in": "r²SCAN+rVV10", "starting_structure": "a calculated one from the Open Quantum Materials Database"}, "ground_state": {"method": "r²SCAN+rVV10", "program": "our DFT code", "energy_above_hull_meV_per_atom": 21, "magnetic_order": "none"}, "notes_on_the_results": {"notes": ["Aligned by the mean electrostatic potential, HSE06's valence-band top lies 0.21 eV below r²SCAN+rVV10's, and its conduction-band bottom 0.09 eV above r²SCAN+rVV10's, whose gap is 1.00 eV with the supercell's settings. These values leave out spin–orbit coupling, which narrows the ground state's gap by 0.08 eV. Unless it is said below, a deep level stays put while those edges move, so its depth changes by that edge's shift.", "The level (+1/−1) takes more than one electron at once (negative U), and there the charge 0 lies 0.54 eV higher by a hydrogen-like estimate.", "At a charge of +1, it has 1 P at 1.45 Å. At a charge of −1, it has 1 Mg at 2.03 Å and 3 Ba at 2.52 to 2.60 Å."]}, "run_times": {"this_property": ["Our DFT code, r²SCAN single point, 2 runs (10 atoms): 9 s (36 k-points) and 18 s (160 k-points) on 4 vCPUs (AMD EPYC).", "Our DFT code, r²SCAN single point with band energies, 2 runs (10 atoms, 36 k-points): 15 s (bands at 17 k-points) and 26 s (bands at 62 k-points) on 4 vCPUs (AMD EPYC).", "Our DFT code, HSE06 single point with band energies (10 atoms, 48 k-points, bands at 1 k-point): 1.9 min on 16 vCPUs (Intel Xeon).", "Our DFT code, r²SCAN single point with band energies (10 atoms, 80 k-points, bands at 4 k-points): 23 s on 4 vCPUs (Intel Xeon).", "Our DFT code, r²SCAN DFPT Γ-point phonons, permittivity and Born charges with their ground state (10 atoms, 80 k-points, 270-point k-mesh for the density and further k-points of its own for the field's response): 2.5 min on 16 vCPUs (Intel Xeon).", "pydefect, finite-size charge corrections, 11 runs: 1 to 3 s each on 4 vCPUs (AMD EPYC), summing to 19 s.", "Its runs, timed or not, include those on the perfect crystal, and any on an element, but not those behind its hull of competing phases."]}}